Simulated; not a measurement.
{"formula": "Bi5Ge2O12", "space_group": "C2/m", "property": "electric field gradients and quadrupole couplings", "method": {"name": "r²SCAN", "program": "dft", "known_error": "In our tests on 74 crystals, none a known magnet or with a U, 83 quadrupole couplings lay typically 10% from the measured ones, but small ones can be far off, and in four salts with nearly degenerate d orbitals Fe's Mössbauer splittings were mostly 1.6 to 3 times too large."}, "notes": ["The gradients are for atoms at rest. Vzz is the tensor's principal value of largest size. A coupling is the size of eQVzz/h, for the isotope's tabulated quadrupole moment Q (Stone, IAEA, INDC(NDS)-0833, 2021, and for Bi arXiv:2503.19488). A site's number counts its element's sites in the structure's order. The gradients are calculated with harder PAW data than usual, which can change the gradients at elements other than Bi by about a tenth.", "Spin–orbit coupling is left out, which can move the gradients at and beside Bi. In our tests it moved some heavy elements' by next to nothing, and Bi's in Bi₂Se₃ by over half.", "The gradients are those of the magnetic state, whose order, uneven filling of the orbitals or slight distortion can give a site a gradient or an asymmetry that the structure's symmetry forbids. Where it makes a site's atoms differ, the largest is given. An NQR line leaves out the hyperfine field of that order, which would split it.", "The remaining notes are on the crystal's structure and ground state.", "Without a U, r²SCAN can turn an insulating oxide or halide with moments into a metal.", "r²SCAN can give a metal moments that are too large, or that the real one lacks, and can choose the wrong order."], "caution": "Some of these results are doubtful; see the notes after them.", "values": {"sites": {"Bi1": {"Vzz_1e21_V_per_m2": 36.8, "asymmetry": 0.41, "Vzz_axis": "along c (towards a neighbouring O)", "isotope": "209Bi", "quadrupole_coupling_size_MHz": 375, "highest_NQR_line_MHz": 61.7}, "Bi2": {"Vzz_1e21_V_per_m2": -18.2, "asymmetry": 0.69, "Vzz_axis": "at 45° to its shortest bond (to O)", "isotope": "209Bi", "quadrupole_coupling_size_MHz": 186, "highest_NQR_line_MHz": 29.8}, "Bi3": {"Vzz_1e21_V_per_m2": -26.9, "asymmetry": 0.59, "Vzz_axis": "at 39° to its shortest bond (to O)", "isotope": "209Bi", "quadrupole_coupling_size_MHz": 275, "highest_NQR_line_MHz": 44.5}, "Ge": {"Vzz_1e21_V_per_m2": -7.9, "asymmetry": 0.54, "isotope": "73Ge", "quadrupole_coupling_size_MHz": 37.4, "highest_NQR_line_MHz": 6.09}, "O1": {"Vzz_1e21_V_per_m2": -11.6, "asymmetry": 0.11, "isotope": "17O", "quadrupole_coupling_size_MHz": 7.2, "highest_NQR_line_MHz": 2.15}, "O2": {"Vzz_1e21_V_per_m2": 3.4, "asymmetry": 0.83, "isotope": "17O", "quadrupole_coupling_size_MHz": 2.1, "highest_NQR_line_MHz": 0.573}, "O3": {"Vzz_1e21_V_per_m2": 7.03, "asymmetry": 0.7, "isotope": "17O", "quadrupole_coupling_size_MHz": 4.35, "highest_NQR_line_MHz": 1.21}, "O4": {"Vzz_1e21_V_per_m2": 5.94, "asymmetry": 0.95, "isotope": "17O", "quadrupole_coupling_size_MHz": 3.68, "highest_NQR_line_MHz": 0.98}}}, "structure": {"cell": {"a": 12.451, "b": 5.974, "c": 7.322, "beta": 103.92}, "sites": [["Bi", "2a", 0, 0, 0], ["Bi", "4i", 0.3197, 0, 0.1422], ["Bi", "4i", 0.3047, 0, 0.6561], ["Ge", "4h", 0, 0.2381, 0.5], ["O", "4i", -0.0049, 0, 0.3249], ["O", "4i", 0.5003, 0, 0.6759], ["O", "8j", 0.1392, 0.246, 0.0543], ["O", "8j", 0.1526, 0.2619, 0.5552]], "relaxed_in": "r²SCAN", "starting_structure": "a calculated one from the Alexandria database"}, "ground_state": {"method": "r²SCAN", "program": "dft", "energy_above_hull_meV_per_atom": 87, "magnetic_order": "ferromagnetic", "kind_of_order_is_decided_in_this_method": false}, "notes_on_the_results": {"notes": ["By Löwdin's projections, Bi1's p orbital along the axis of Vzz holds 0.51 electrons, and the two across it 0.54 each on average; Bi2's p orbital along the axis of Vzz holds 0.56 electrons, and the two across it 0.53 each on average; Bi3's p orbital along the axis of Vzz holds 0.57 electrons, and the two across it 0.51 each on average. These counts move charge from anions to cations, so they compare only between sites with like neighbours, and to about 0.03 electron. In our tests an imbalance of under 0.2 electron followed the gradient poorly.", "At Ge, O1, O2, O3 and O4, a coarser mesh of k-points may change the gradient by up to a quarter, or by 0.04 × 10²¹ V/m² where it is small.", "Where the asymmetry is near 1, Vzz's sign and axis say little.", "The remaining notes are on the crystal's structure and ground state.", "The magnetic order is undecided, since no order with opposed spins was tried."]}, "run_times": {"this_property": ["r²SCAN single point with electric field gradients, 2 runs (19 atoms, spin-polarised, 800 eV cutoff): 2.3 min (384 k-points) and 4.6 min (768 k-points) on 16 vCPUs (AMD EPYC).", "r²SCAN single point (19 atoms, 384 k-points, spin-polarised): 75 s on 16 vCPUs (AMD EPYC).", "Together these used 2.2 vCPU-hours."]}}